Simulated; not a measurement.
{"series": "Re adatoms on faces of Ir", "what_changes": "the face", "about": "These values are gathered from the members' own records, and the series may have further members that aren't given here. A pair of members is compared in the methods that have both. The methods disagree on it if two put it in opposite orders, each by more than any stated margin, and it's otherwise too close to tell if one is within that margin. Signs are counted likewise. A percentage is null where the mean size is within the margin. Agreement between methods doesn't show that they're right.", "quantities": [{"quantity": "barrier for hopping, in the easiest direction, in eV", "methods_and_checks": ["Plane-wave PAW in the DFT code. Sites and paths were searched on a learned potential that was corrected to each member's first method, and were converged in every semilocal one, while any hybrid's values are single points. A barrier for hopping is the highest saddle on the lowest route that was found from the adatom's lowest site to a copy of it, less that site's energy. On flat faces, mostly of metals, r²SCAN+rVV10's barriers have a median error of 26% against 87 measurements, which misses our mark of 20%."], "members": [{"member": "Ir(100)", "r²SCAN+rVV10": 1.619, "PBEsol": 1.635, "RPBE": 1.491}, {"member": "Ir(110)", "note": "Its own record lists a doubt.", "PBEsol": 1.171, "r²SCAN+rVV10": 1.066, "RPBE": 1.046}, {"member": "Ir(111)", "r²SCAN+rVV10": 0.641, "PBEsol": 0.736, "RPBE": 0.707}], "agreement": {"margin": 0.02, "all methods": {"on_each_member's_sign": {"agree": 3, "disagree": 0}, "on_each_pair's_order": {"agree": 3, "disagree": 0}}, "PBEsol against r²SCAN+rVV10": {"on_each_member's_sign": {"agree": 3, "disagree": 0}, "on_each_pair's_order": {"agree": 3, "disagree": 0}, "mean_difference": 0.072, "mean_absolute_difference_as_percent_of_the_mean_size": 6.5, "mean_absolute_difference_in_changes_between_members_as_percent_of_their_mean_size": 9.1}, "RPBE against r²SCAN+rVV10": {"on_each_member's_sign": {"agree": 3, "disagree": 0}, "on_each_pair's_order": {"agree": 3, "disagree": 0}, "mean_difference": -0.0273, "mean_absolute_difference_as_percent_of_the_mean_size": 6.4, "mean_absolute_difference_in_changes_between_members_as_percent_of_their_mean_size": 19.8}}}, {"quantity": "barrier for exchange with a surface atom, in eV", "methods_and_checks": ["Plane-wave PAW in the DFT code. Sites and paths were searched on a learned potential that was corrected to each member's first method, and were converged in every semilocal one, while any hybrid's values are single points. In an exchange the adatom takes a surface atom's place, and that atom becomes the adatom. On flat faces, mostly of metals, r²SCAN+rVV10's barriers have a median error of 26% against 87 measurements, which misses our mark of 20%."], "members": [{"member": "Ir(100)", "r²SCAN+rVV10": 0.784, "PBEsol": 0.856, "RPBE": 0.656}, {"member": "Ir(110)", "note": "Its own record lists a doubt.", "PBEsol": 0.914, "r²SCAN+rVV10": 0.852, "RPBE": 0.803}], "agreement": {"margin": 0.02, "all methods": {"on_each_member's_sign": {"agree": 2, "disagree": 0}, "on_each_pair's_order": {"agree": 1, "disagree": 0}}, "PBEsol against r²SCAN+rVV10": {"on_each_member's_sign": {"agree": 2, "disagree": 0}, "on_each_pair's_order": {"agree": 1, "disagree": 0}, "mean_difference": 0.067, "mean_absolute_difference_as_percent_of_the_mean_size": 8.2, "mean_absolute_difference_in_changes_between_members_as_percent_of_their_mean_size": 14.7}, "RPBE against r²SCAN+rVV10": {"on_each_member's_sign": {"agree": 2, "disagree": 0}, "on_each_pair's_order": {"agree": 1, "disagree": 0}, "mean_difference": -0.0885, "mean_absolute_difference_as_percent_of_the_mean_size": 10.8, "mean_absolute_difference_in_changes_between_members_as_percent_of_their_mean_size": 116.2}}}, {"quantity": "adsorption energy, in eV", "methods_and_checks": ["Plane-wave PAW in the DFT code. Sites and paths were searched on a learned potential that was corrected to each member's first method, and were converged in every semilocal one, while any hybrid's values are single points. An adsorption energy is from the clean slab and the free atom, and is negative where the atom binds. Against 26 measured adsorption energies of metal atoms, nearly all on metals, r²SCAN+rVV10's median error is 26% (0.53 eV; always guessing the measured median gives 15%), and it binds too strongly in 21. That misses our mark of 10%."], "members": [{"member": "Ir(100)", "r²SCAN+rVV10": -7.064, "PBEsol": -7.644, "RPBE": -6.1}, {"member": "Ir(110)", "note": "Its own record lists a doubt.", "PBEsol": -7.711, "r²SCAN+rVV10": -6.891, "RPBE": -6.019}, {"member": "Ir(111)", "r²SCAN+rVV10": -5.549, "PBEsol": -6.315, "RPBE": -4.886}], "agreement": {"margin": 0.02, "all methods": {"on_each_member's_sign": {"agree": 3, "disagree": 0}, "on_each_pair's_order": {"agree": 2, "disagree": 1}}, "PBEsol against r²SCAN+rVV10": {"on_each_member's_sign": {"agree": 3, "disagree": 0}, "on_each_pair's_order": {"agree": 2, "disagree": 1}, "mean_difference": -0.722, "mean_absolute_difference_as_percent_of_the_mean_size": 11.1, "mean_absolute_difference_in_changes_between_members_as_percent_of_their_mean_size": 15.8}, "RPBE against r²SCAN+rVV10": {"on_each_member's_sign": {"agree": 3, "disagree": 0}, "on_each_pair's_order": {"agree": 3, "disagree": 0}, "mean_difference": 0.833, "mean_absolute_difference_as_percent_of_the_mean_size": 12.8, "mean_absolute_difference_in_changes_between_members_as_percent_of_their_mean_size": 19.9}}}]}